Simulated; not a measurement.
{"material": "amorphous SiO₂/largely crystalline HfO₂ with an oxide layer of 50% Mo and 50% Yb", "family": "dipole layers between amorphous silica and largely crystalline hafnia", "design": {"dopant": "Yb", "codopant": "Mo", "share": 50}, "added_cations_1e14_per_cm2": {"Mo": 3.63, "Yb": 3.63}, "method": "Learned potentials made this structure. NEP89 quenched the two films, and PET-MAD relaxed them, and then, with every mass set to 25 u, melted the middle of the stack at 5000 K, held it at 3200 K for 4.5 ps, cooled it to 1400 K in 9 ps and then to 100 K, and relaxed it. r²SCAN in VASP at 420 eV (PAW, Γ point, dipole correction) then relaxed it for up to 12 steps, towards 0.12 eV/Å. Atoms tagged 0 stayed where the potentials put them, and those tagged 2 moved as one body. A threshold shift is the vacuum step of a blank, which is the same stack with a layer of HfO₂, less this stack's. The learned potential is poor for open 4f shells, so it melted Lu in place of Yb, and only the DFT relaxation tells the two apart. There Yb is trivalent, with its 4f electrons held in the core, so their levels are left out of the gap. Our DFT code has no PAW file of Eu, Gd or Yb with 4f in the core, so VASP calculated these cells. The undoped ones are our DFT code's.", "check_against_measurements": "This method missed its check: for six elements, differences between mean shifts were 0.32 V off, where 0.25 was allowed and predicting no change gives 0.44. That supports a large change's direction, and not its size. The other quantities are unchecked. No measured shift was compared for Mo. No measured shift was compared for Yb.", "limits": "There is no silicon channel, gate metal or fixed charge, and the layer was put at the interface by hand. The potentials have no explicit long-range electrostatics. PET-MAD's energies favour large dipoles more than r²SCAN's do, so it probably exaggerates differences between layers. The slab's free faces can set its gap. The melt's height is fixed by an assumed volume for each oxide, which the added thickness mostly repeats.", "note": "This is one small glass. Its step scatters from glass to glass by 0.6 to 1.2 V, depending on the layer, so only the mean of many is a prediction. A state's shares are of its weight inside VASP's PAW spheres, and another division would give other shares.", "zero_of_the_shifts": "The blank only adds HfO₂ to HfO₂, which should shift nothing, yet its vacuum step lies 0.26 ± 0.05 V from that of the stack with no layer, for an unknown cause. So the zero of these shifts is unsure by about that much, and those from the blank were mostly more negative than the measured ones. This layer's mean shift is negative from the blank and positive from the stack with no layer, so the calculation doesn't show which way it moves a threshold.", "threshold_shift_of_all_cells_V": {"mean": -0.118, "standard_error": 0.078, "cells": 128, "mean_from_the_stack_with_no_layer": 0.147}, "r2SCAN": {"vacuum_step_hafnia_less_silica_eV": -1.32, "slab_gap_eV": 1.641, "highest_filled_state_shares": {"O": 0.93, "Si": 0.0, "Hf": 0.07, "Yb": 0.0, "Mo": 0.0}, "lowest_empty_state_shares": {"O": 0.25, "Si": 0.01, "Hf": 0.01, "Yb": 0.01, "Mo": 0.73}, "threshold_shift_V": -0.355, "largest_force_left_eV_per_angstrom": 0.36, "dopants": {"Mo": {"effective_coordination_number": 4.05, "oxygen_bond_angstrom": 1.795, "share_of_its_oxygens_on_Si": 0.24, "share_of_its_oxygens_on_Hf": 0.35}, "Yb": {"effective_coordination_number": 4.61, "oxygen_bond_angstrom": 2.144, "share_of_its_oxygens_on_Si": 0.47, "share_of_its_oxygens_on_Hf": 0.42}}, "Si_O_Si_bridges": 40, "oxygens_on_one_Si": 16, "O_O_bonds": 0}, "structure_from_the_learned_potentials": {"cell_angstrom": [10.5, 10.5, 30.0], "elements": "O O O Si O O O Si Si Si O O O O Si O O O O O O O O O O Si Si O O O Si Si O Si O O Si O O O Si Si Si O Si O O Si O O O O O O O O Si O Si O O Si Si O Si O Si Si O Si O O O Hf O O Hf O O Hf O O O Hf O O Hf Hf Hf O O Hf Hf O O O Hf Hf O O O O O O O Hf O Hf Hf Hf O O O O O O O Hf O O Hf O O Hf O Hf O O O Hf Hf O Hf O O O O O O O O Hf Hf O O O O O Yb Mo O Yb O Mo O Mo O O O Yb O O O O O Mo Yb O O O", "tags": "10011101101011011000001010011010111000100000101001110010001011000011011122122111111212222111221121222212211112121222111122112111111121211222212111111111111111111111111111", "positions_angstrom": [[2.565, 3.648, 15.536], [8.244, 7.063, 5.119], [1.873, 1.411, 6.938], [1.433, 2.005, 11.838], [0.774, 2.727, 10.538], [2.422, 6.476, 10.12], [1.326, 9.439, 7.208], [7.023, 6.463, 10.773], [9.908, 2.658, 9.607], [7.905, 9.722, 8.415], [0.353, 8.625, 15.77], [9.821, 8.393, 6.398], [8.412, 7.125, 11.354], [1.155, 0.394, 11.697], [4.308, 3.884, 6.328], [8.392, 9.521, 15.586], [3.464, 4.253, 10.31], [9.495, 9.501, 8.744], [7.973, 9.884, 5.204], [5.726, 4.216, 5.604], [7.394, 2.097, 5.472], [3.8, 10.243, 7.433], [6.211, 8.644, 14.499], [7.485, 3.846, 7.521], [7.384, 5.926, 9.27], [7.238, 3.66, 5.908], [0.405, 1.994, 6.688], [8.901, 1.636, 10.302], [6.346, 5.391, 11.696], [1.698, 5.361, 7.674], [2.119, 6.732, 11.684], [2.68, 9.256, 8.055], [3.039, 2.142, 11.967], [1.386, 9.446, 11.039], [7.218, 4.437, 15.922], [7.784, 0.582, 7.534], [1.443, 4.853, 6.144], [3.001, 4.612, 5.633], [0.714, 2.42, 13.237], [8.394, 4.509, 5.13], [8.338, 4.94, 8.379], [3.43, 1.327, 7.328], [1.965, 6.646, 8.614], [0.536, 7.417, 8.671], [5.951, 9.341, 10.811], [4.382, 4.26, 7.932], [9.321, 4.172, 9.422], [0.031, 8.687, 7.8], [7.431, 8.528, 7.376], [2.053, 9.613, 9.573], [10.485, 0.709, 15.187], [4.541, 10.09, 10.558], [0.649, 3.451, 6.051], [0.347, 5.81, 5.341], [7.156, 9.804, 9.794], [4.195, 2.248, 6.241], [9.213, 5.822, 5.656], [9.158, 5.789, 7.283], [9.954, 1.886, 14.146], [9.852, 1.128, 5.808], [3.087, 5.96, 12.653], [7.327, 8.315, 15.671], [8.248, 0.815, 5.98], [3.086, 7.684, 7.995], [8.273, 8.459, 5.961], [10.147, 2.132, 8.083], [9.841, 7.467, 11.982], [4.294, 3.35, 9.344], [3.798, 1.894, 8.8], [9.882, 9.998, 16.049], [10.278, 8.915, 11.258], [4.725, 10.177, 16.567], [9.162, 1.107, 22.605], [5.239, 9.944, 23.306], [4.899, 4.566, 19.012], [3.965, 2.801, 24.503], [5.438, 6.265, 22.993], [0.452, 5.712, 14.57], [9.478, 7.912, 22.121], [0.705, 6.169, 19.073], [6.902, 9.382, 21.684], [6.364, 2.729, 20.765], [5.38, 2.691, 10.546], [2.858, 7.827, 24.25], [9.867, 4.709, 19.893], [1.07, 4.477, 22.81], [5.332, 2.731, 22.963], [7.792, 1.065, 24.141], [0.401, 6.474, 22.793], [9.689, 7.782, 13.566], [4.507, 6.237, 20.991], [7.487, 0.563, 20.622], [2.618, 4.48, 24.112], [3.419, 9.782, 24.698], [8.902, 3.918, 22.28], [7.251, 6.769, 22.016], [10.5, 2.676, 23.07], [0.277, 9.495, 19.228], [6.037, 8.213, 23.795], [6.887, 6.052, 24.49], [3.824, 4.384, 22.467], [6.352, 4.45, 22.586], [1.702, 8.185, 18.832], [8.752, 9.586, 24.103], [1.164, 8.422, 23.34], [8.033, 7.848, 20.472], [1.353, 9.72, 21.05], [5.379, 2.62, 18.932], [2.5, 0.872, 20.647], [8.013, 7.686, 23.664], [7.243, 9.188, 19.215], [9.161, 2.734, 24.622], [7.251, 3.495, 18.362], [1.487, 2.81, 24.675], [1.588, 6.236, 24.554], [1.142, 0.818, 23.134], [1.456, 6.556, 21.056], [7.951, 4.142, 20.429], [4.902, 3.489, 13.978], [2.749, 6.044, 19.102], [10.249, 9.915, 22.541], [3.892, 7.854, 22.591], [8.822, 2.21, 20.057], [4.762, 1.178, 11.715], [6.176, 0.122, 24.881], [3.451, 4.691, 20.355], [3.666, 2.518, 20.043], [1.104, 2.415, 21.171], [3.341, 8.619, 14.708], [3.212, 7.785, 20.265], [0.17, 2.753, 19.365], [4.474, 0.478, 13.717], [7.924, 4.378, 23.988], [1.348, 4.133, 18.401], [6.455, 1.003, 22.576], [7.429, 6.023, 19.561], [9.882, 10.228, 17.608], [6.686, 2.817, 24.471], [9.317, 6.11, 24.0], [3.842, 1.005, 22.627], [4.043, 6.093, 24.512], [5.438, 9.441, 18.422], [2.717, 1.201, 24.274], [4.686, 5.417, 16.2], [9.517, 3.16, 15.076], [2.226, 8.377, 11.901], [4.831, 2.631, 16.886], [4.748, 7.653, 18.868], [0.659, 4.145, 16.32], [4.662, 9.634, 14.864], [5.959, 7.75, 10.751], [4.498, 4.566, 12.074], [9.737, 2.97, 17.494], [8.033, 3.087, 16.644], [6.445, 8.073, 16.985], [4.319, 3.806, 15.629], [6.502, 10.289, 12.043], [7.344, 1.614, 16.169], [8.242, 6.933, 15.532], [5.963, 6.106, 17.99], [9.293, 10.0, 20.628], [9.76, 7.651, 19.377], [1.282, 0.958, 19.05], [0.005, 6.183, 16.983], [8.826, 1.228, 13.256], [10.096, 7.018, 15.298], [8.651, 0.126, 11.583], [3.865, 9.848, 19.917], [6.105, 0.776, 19.091], [0.51, 6.39, 11.818]]}, "structure_after_r2SCAN": {"cell_angstrom": [10.5, 10.5, 30.0], "elements": "O O O Si O O O Si Si Si O O O O Si O O O O O O O O O O Si Si O O O Si Si O Si O O Si O O O Si Si Si O Si O O Si O O O O O O O O Si O Si O O Si Si O Si O Si Si O Si O O O Hf O O Hf O O Hf O O O Hf O O Hf Hf Hf O O Hf Hf O O O Hf Hf O O O O O O O Hf O Hf Hf Hf O O O O O O O Hf O O Hf O O Hf O Hf O O O Hf Hf O Hf O O O O O O O O Hf Hf O O O O O Yb Mo O Yb O Mo O Mo O O O Yb O O O O O Mo Yb O O O", "tags": "10011101101011011000001010011010111000100000101001110010001011000011011122122111111212222111221121222212211112121222111122112111111121211222212111111111111111111111111111", "positions_angstrom": [[2.819, 3.936, 15.755], [8.244, 7.063, 5.119], [1.873, 1.411, 6.938], [1.425, 1.962, 11.768], [0.79, 2.731, 10.491], [2.434, 6.5, 10.121], [1.326, 9.439, 7.208], [7.06, 6.43, 10.774], [9.902, 2.669, 9.597], [7.905, 9.722, 8.415], [0.533, 8.632, 15.738], [9.821, 8.393, 6.398], [8.462, 6.985, 11.4], [0.935, 0.386, 11.616], [4.308, 3.884, 6.328], [8.59, 9.487, 15.619], [3.422, 4.226, 10.333], [9.495, 9.501, 8.744], [7.973, 9.884, 5.204], [5.726, 4.216, 5.604], [7.394, 2.097, 5.472], [3.8, 10.243, 7.433], [6.338, 8.705, 14.6], [7.485, 3.846, 7.521], [7.393, 5.942, 9.252], [7.238, 3.66, 5.908], [0.405, 1.994, 6.688], [8.895, 1.661, 10.313], [6.357, 5.334, 11.649], [1.698, 5.361, 7.674], [2.169, 6.766, 11.691], [2.68, 9.256, 8.055], [3.038, 1.919, 11.863], [1.338, 9.432, 11.014], [7.278, 4.065, 15.582], [7.784, 0.582, 7.534], [1.443, 4.853, 6.144], [3.001, 4.612, 5.633], [0.821, 2.45, 13.192], [8.394, 4.509, 5.13], [8.338, 4.94, 8.379], [3.43, 1.327, 7.328], [1.965, 6.646, 8.614], [0.536, 7.417, 8.671], [6.026, 9.339, 10.859], [4.382, 4.26, 7.932], [9.323, 4.183, 9.419], [0.031, 8.687, 7.8], [7.431, 8.528, 7.376], [2.062, 9.631, 9.578], [10.661, 0.659, 15.061], [4.602, 10.073, 10.635], [0.649, 3.451, 6.051], [0.347, 5.81, 5.341], [7.173, 9.807, 9.795], [4.195, 2.248, 6.241], [9.213, 5.822, 5.656], [9.158, 5.789, 7.283], [10.093, 1.922, 14.151], [9.852, 1.128, 5.808], [3.179, 6.032, 12.646], [7.45, 8.355, 15.768], [8.248, 0.815, 5.98], [3.086, 7.684, 7.995], [8.273, 8.459, 5.961], [10.147, 2.132, 8.083], [9.869, 7.399, 12.011], [4.277, 3.347, 9.355], [3.798, 1.894, 8.8], [10.087, 10.009, 16.017], [10.266, 8.824, 11.23], [4.827, 10.294, 16.623], [9.238, 1.344, 22.629], [5.314, 10.181, 23.33], [4.945, 4.75, 19.063], [4.04, 3.038, 24.528], [5.513, 6.501, 23.017], [0.507, 5.741, 14.654], [9.559, 8.159, 22.161], [0.805, 6.39, 19.124], [7.059, 9.622, 21.745], [6.507, 2.982, 20.784], [5.371, 2.704, 10.562], [2.934, 8.064, 24.274], [9.988, 4.938, 19.955], [1.146, 4.714, 22.834], [5.407, 2.968, 22.987], [7.868, 1.301, 24.165], [0.476, 6.71, 22.817], [9.7, 7.769, 13.586], [4.567, 6.445, 21.022], [7.594, 0.804, 20.685], [2.694, 4.717, 24.137], [3.494, 10.018, 24.722], [8.982, 4.146, 22.311], [7.326, 7.017, 22.049], [10.575, 2.912, 23.094], [0.385, 9.709, 19.277], [6.113, 8.449, 23.819], [6.962, 6.289, 24.515], [3.9, 4.621, 22.492], [6.428, 4.687, 22.61], [1.797, 8.401, 18.889], [8.828, 9.822, 24.128], [1.239, 8.659, 23.364], [8.144, 8.089, 20.523], [1.448, 9.94, 21.093], [5.5, 2.844, 18.991], [2.608, 1.082, 20.702], [8.089, 7.923, 23.689], [7.356, 9.426, 19.27], [9.236, 2.971, 24.647], [7.321, 3.762, 18.306], [1.563, 3.047, 24.699], [1.664, 6.472, 24.578], [1.218, 1.055, 23.159], [1.533, 6.802, 21.1], [8.083, 4.373, 20.455], [4.925, 3.537, 13.98], [2.837, 6.277, 19.162], [10.325, 10.151, 22.566], [3.967, 8.091, 22.616], [8.919, 2.443, 20.075], [4.848, 1.176, 11.748], [6.251, 0.358, 24.905], [3.506, 4.887, 20.395], [3.784, 2.708, 20.1], [1.215, 2.659, 21.229], [3.472, 8.764, 14.708], [3.284, 8.01, 20.332], [0.29, 2.97, 19.437], [4.676, 0.612, 13.771], [8.0, 4.615, 24.012], [1.5, 4.321, 18.513], [6.531, 1.24, 22.601], [7.536, 6.242, 19.625], [10.132, 10.33, 17.558], [6.761, 3.054, 24.495], [9.392, 6.347, 24.025], [3.917, 1.242, 22.651], [4.119, 6.329, 24.536], [5.549, 9.673, 18.498], [2.793, 1.437, 24.298], [5.096, 5.533, 16.227], [9.764, 3.13, 15.189], [2.214, 8.416, 11.906], [5.031, 2.719, 16.929], [4.819, 7.919, 18.948], [0.817, 4.29, 16.413], [4.814, 9.747, 14.918], [6.05, 7.748, 10.806], [4.518, 4.569, 12.077], [9.862, 3.226, 17.587], [8.167, 3.073, 16.692], [6.594, 8.24, 17.112], [4.585, 3.937, 15.689], [6.61, 10.285, 12.071], [7.65, 1.46, 16.517], [8.287, 6.924, 15.632], [5.998, 6.337, 18.156], [9.402, 10.241, 20.653], [9.867, 7.868, 19.439], [1.358, 1.18, 19.129], [0.084, 6.298, 17.056], [8.9, 1.339, 13.277], [10.151, 7.073, 15.338], [8.769, 0.168, 11.634], [3.945, 10.075, 20.0], [6.136, 0.982, 19.232], [0.58, 6.363, 11.872]]}, "run_times": ["melt and quench of 2 cells with the learned potential PET-MAD, 64 runs (170 atoms): 2,215 to 4,688 s each on 4 vCPUs (AMD EPYC, Intel Xeon).", "r²SCAN relaxation in VASP, 128 runs (170 atoms): 1,305 to 7,396 s each on 16 vCPUs (AMD EPYC, Intel Xeon).", "HSE06 single point in VASP, 4 runs (170 atoms): 1,923 to 3,424 s each on 16 vCPUs (AMD EPYC, Intel Xeon)."]}